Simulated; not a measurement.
{"material": "amorphous Be₁O₀.₆₁N₀.₂₆ on 4H-SiC", "family": "amorphous insulators on GaN and silicon carbide", "design": {"channel": "4H-SiC", "host": "Be", "guest": null, "share": 0.5, "nitrogen": 0.3}, "what": "one periodic stack of amorphous Be₁O₀.₆₁N₀.₂₆ and 4H-SiC(0001), with two interfaces", "formula": "Be81C120H24N24O57Si120", "method": "Quenched from the melt with the learned potential PET-MAD, and partly relaxed in r²SCAN with the channel's inner planes held. The barriers use this stack's line-up, HSE06 edges for the channel, and dielectric-dependent PBE0 edges for the vibrating glass. The channel is two mirrored halves, whose backs are capped with hydrogen and face each other across a gap.", "check_against_measurements": {"summary": "Barriers for holes were compared with 18 photoemission values from three groups, mostly of simple oxides on GaN. A change of insulator within one group's values was 0.63 eV off, against 1.03 eV for predicting no change, but among the metal oxides alone it was hardly better than predicting no change. Barriers for electrons failed the same check (1.6 eV off, no better than no change), and oxynitrides, the interface's own dipole and the other properties are unchecked.", "properties": {"barrier for holes": {"bar": "missed, with an error in a change of 0.63 eV, where 0.5 was allowed and predicting no change gives 1.03", "least_change_taken_as_resolved": "0.65 eV"}}, "failed": {"barrier for electrons": "an error in a change of 1.63 eV, against a bar of 0.50 and 1.60 for predicting no change"}}, "known_limit": "Against 12 measured cases on GaN and SiC, ten of this method's conduction edges were within about 0.8 eV, as often high as low. MgO's was about 3 eV too low, and that of an oxide of Al and Ti 1.5 eV too high. So a change in the barrier for electrons between insulators was no better than predicting none.", "caveats": ["By our own rule, a cell is partly crystallised if its cations' strongest Bragg peak is over half a perfect crystal's. Glassy ones have 0.15 to 0.4 of it, and some lie between.", "The hybrid's gaps of these glasses can miss those of real films by about 2 eV either way. Silica's is 9.9 eV against a measured 8.9 (Afanas'ev and Stesmans, 2000), and MgO's barriers on GaN are 2.3 eV for holes and 0.1 for electrons, against a measured 1.2 and 2.8 (Supardan and colleagues, 2019)."], "quench_ps": 15.0, "partly_crystallised": false, "strongest_bragg_peak_of_the_cations": 0.237, "barriers_ev": {"electrons": 1.411, "holes": 2.037}, "r2scan_gap_at_one_k_point_ev": 2.935, "largest_force_left_ev_angstrom": 0.026, "structure_from_learned_potential": {"lattice_angstrom": [[9.228, 5.328, 0.0], [-9.228, 5.328, 0.0], [0.0, 0.0, 43.86]], "sites_fractional": [["Si", 0.9953, 0.4953, 0.6248], ["Si", 0.1637, 0.8321, 0.6251], ["Si", 0.0032, 0.0055, 0.6237], ["Si", 0.1692, 0.3403, 0.6242], ["Si", 0.3374, 0.6715, 0.6242], ["Si", 0.3336, 0.1766, 0.6258], ["Si", 0.5054, 0.5114, 0.6268], ["Si", 0.6693, 0.8409, 0.6257], ["Si", 0.4942, 0.9992, 0.6231], ["Si", 0.663, 0.3347, 0.6239], ["Si", 0.835, 0.6754, 0.6277], ["Si", 0.8265, 0.1672, 0.6241], ["C", 0.1649, 0.6649, 0.6114], ["C", 0.3288, 0.0029, 0.6113], ["C", 0.1675, 0.1727, 0.6104], ["C", 0.3364, 0.505, 0.6104], ["C", 0.5015, 0.8365, 0.6095], ["C", 0.5007, 0.3407, 0.6109], ["C", 0.6704, 0.6738, 0.6114], ["C", 0.8351, 0.0049, 0.6106], ["C", 0.6617, 0.1674, 0.6093], ["C", 0.8327, 0.5043, 0.6121], ["C", 0.0007, 0.8358, 0.6107], ["C", 0.9977, 0.3321, 0.6104], ["Si", 0.1662, 0.6661, 0.5676], ["Si", 0.3322, 0.0006, 0.5677], ["Si", 0.167, 0.1678, 0.5674], ["Si", 0.3345, 0.501, 0.5675], ["Si", 0.5006, 0.8334, 0.5671], ["Si", 0.5, 0.3349, 0.5678], ["Si", 0.6673, 0.6678, 0.5681], ["Si", 0.8333, 0.0006, 0.5674], ["Si", 0.6656, 0.1666, 0.5668], ["Si", 0.8331, 0.5013, 0.568], ["Si", 0.9997, 0.8332, 0.5676], ["Si", 0.9995, 0.3328, 0.5672], ["C", 0.1667, 0.5, 0.5532], ["C", 0.3333, 0.8333, 0.5532], ["C", 0.1667, 1.0, 0.5532], ["C", 0.3333, 0.3333, 0.5532], ["C", 0.5, 0.6667, 0.5532], ["C", 0.5, 0.1667, 0.5532], ["C", 0.6667, 0.5, 0.5532], ["C", 0.8333, 0.8333, 0.5532], ["C", 0.6667, 1.0, 0.5532], ["C", 0.8333, 0.3333, 0.5532], ["C", 0.0, 0.6667, 0.5532], ["C", 0.0, 0.1667, 0.5532], ["Si", 0.1667, 0.5, 0.51], ["Si", 0.3333, 0.8333, 0.51], ["Si", 0.1667, 1.0, 0.51], ["Si", 0.3333, 0.3333, 0.51], ["Si", 0.5, 0.6667, 0.51], ["Si", 0.5, 0.1667, 0.51], ["Si", 0.6667, 0.5, 0.51], ["Si", 0.8333, 0.8333, 0.51], ["Si", 0.6667, 1.0, 0.51], ["Si", 0.8333, 0.3333, 0.51], ["Si", 0.0, 0.6667, 0.51], ["Si", 0.0, 0.1667, 0.51], ["C", 0.1667, 0.6667, 0.4956], ["C", 0.3333, 0.0, 0.4956], ["C", 0.1667, 0.1667, 0.4956], ["C", 0.3333, 0.5, 0.4956], ["C", 0.5, 0.8333, 0.4956], ["C", 0.5, 0.3333, 0.4956], ["C", 0.6667, 0.6667, 0.4956], ["C", 0.8333, 0.0, 0.4956], ["C", 0.6667, 0.1667, 0.4956], ["C", 0.8333, 0.5, 0.4956], ["C", 0.0, 0.8333, 0.4956], ["C", 0.0, 0.3333, 0.4956], ["Si", 0.1667, 0.6667, 0.4526], ["Si", 0.3333, 0.0, 0.4526], ["Si", 0.1667, 0.1667, 0.4526], ["Si", 0.3333, 0.5, 0.4526], ["Si", 0.5, 0.8333, 0.4526], ["Si", 0.5, 0.3333, 0.4526], ["Si", 0.6667, 0.6667, 0.4526], ["Si", 0.8333, 0.0, 0.4526], ["Si", 0.6667, 0.1667, 0.4526], ["Si", 0.8333, 0.5, 0.4526], ["Si", 0.0, 0.8333, 0.4526], ["Si", 0.0, 0.3333, 0.4526], ["C", 1.0, 0.5, 0.4384], ["C", 0.1667, 0.8333, 0.4384], ["C", 0.0, 0.0, 0.4384], ["C", 0.1667, 0.3333, 0.4384], ["C", 0.3333, 0.6667, 0.4384], ["C", 0.3333, 0.1667, 0.4384], ["C", 0.5, 0.5, 0.4384], ["C", 0.6667, 0.8333, 0.4384], ["C", 0.5, 1.0, 0.4384], ["C", 0.6667, 0.3333, 0.4384], ["C", 0.8333, 0.6667, 0.4384], ["C", 0.8333, 0.1667, 0.4384], ["Si", 1.0, 0.5, 0.3952], ["Si", 0.1667, 0.8333, 0.3952], ["Si", 0.0, 0.0, 0.3952], ["Si", 0.1667, 0.3333, 0.3952], ["Si", 0.3333, 0.6667, 0.3952], ["Si", 0.3333, 0.1667, 0.3952], ["Si", 0.5, 0.5, 0.3952], ["Si", 0.6667, 0.8333, 0.3952], ["Si", 0.5, 1.0, 0.3952], ["Si", 0.6667, 0.3333, 0.3952], ["Si", 0.8333, 0.6667, 0.3952], ["Si", 0.8333, 0.1667, 0.3952], ["C", 0.1667, 0.6667, 0.3808], ["C", 0.3333, 0.0, 0.3808], ["C", 0.1667, 0.1667, 0.3808], ["C", 0.3333, 0.5, 0.3808], ["C", 0.5, 0.8333, 0.3808], ["C", 0.5, 0.3333, 0.3808], ["C", 0.6667, 0.6667, 0.3808], ["C", 0.8333, 0.0, 0.3808], ["C", 0.6667, 0.1667, 0.3808], ["C", 0.8333, 0.5, 0.3808], ["C", 0.0, 0.8333, 0.3808], ["C", 0.0, 0.3333, 0.3808], ["H", 0.1667, 0.6667, 0.3564], ["H", 0.3333, 0.0, 0.3564], ["H", 0.1667, 0.1667, 0.3564], ["H", 0.3333, 0.5, 0.3564], ["H", 0.5, 0.8333, 0.3564], ["H", 0.5, 0.3333, 0.3564], ["H", 0.6667, 0.6667, 0.3564], ["H", 0.8333, 0.0, 0.3564], ["H", 0.6667, 0.1667, 0.3564], ["H", 0.8333, 0.5, 0.3564], ["H", 0.0, 0.8333, 0.3564], ["H", 0.0, 0.3333, 0.3564], ["Si", 0.9985, 0.4995, 0.9998], ["Si", 0.1632, 0.8392, 0.001], ["Si", 0.9988, 0.0031, 0.0005], ["Si", 0.1624, 0.3351, 0.9994], ["Si", 0.3407, 0.6752, 0.999], ["Si", 0.3378, 0.1751, 0.0007], ["Si", 0.5041, 0.5053, 0.9972], ["Si", 0.6696, 0.8349, 0.9996], ["Si", 0.502, 0.0067, 0.9989], ["Si", 0.67, 0.3367, 0.0011], ["Si", 0.8357, 0.6724, 0.0005], ["Si", 0.8293, 0.1648, 0.9996], ["C", 0.1684, 0.6703, 0.0122], ["C", 0.3336, 0.0041, 0.0138], ["C", 0.1684, 0.1712, 0.0139], ["C", 0.3343, 0.5034, 0.0121], ["C", 0.5039, 0.8398, 0.0139], ["C", 0.5039, 0.3401, 0.0141], ["C", 0.6667, 0.6683, 0.0144], ["C", 0.8324, 0.0016, 0.0146], ["C", 0.6662, 0.169, 0.0149], ["C", 0.8354, 0.504, 0.0145], ["C", 0.9999, 0.8376, 0.0158], ["C", 0.9973, 0.3337, 0.0145], ["Si", 0.167, 0.667, 0.0568], ["Si", 0.3334, 0.0008, 0.0573], ["Si", 0.1669, 0.1675, 0.0572], ["Si", 0.3339, 0.5008, 0.0564], ["Si", 0.5011, 0.8347, 0.0571], ["Si", 0.5009, 0.3351, 0.0573], ["Si", 0.6663, 0.6667, 0.0571], ["Si", 0.8328, 1.0, 0.0574], ["Si", 0.6666, 0.1667, 0.0575], ["Si", 0.8335, 0.5003, 0.0575], ["Si", 0.9998, 0.8341, 0.058], ["Si", 0.9992, 0.3331, 0.0573], ["C", 0.1667, 0.5, 0.0716], ["C", 0.3333, 0.8333, 0.0716], ["C", 0.1667, 1.0, 0.0716], ["C", 0.3333, 0.3333, 0.0716], ["C", 0.5, 0.6667, 0.0716], ["C", 0.5, 0.1667, 0.0716], ["C", 0.6667, 0.5, 0.0716], ["C", 0.8333, 0.8333, 0.0716], ["C", 0.6667, 1.0, 0.0716], ["C", 0.8333, 0.3333, 0.0716], ["C", 0.0, 0.6667, 0.0716], ["C", 0.0, 0.1667, 0.0716], ["Si", 0.1667, 0.5, 0.1148], ["Si", 0.3333, 0.8333, 0.1148], ["Si", 0.1667, 1.0, 0.1148], ["Si", 0.3333, 0.3333, 0.1148], ["Si", 0.5, 0.6667, 0.1148], ["Si", 0.5, 0.1667, 0.1148], ["Si", 0.6667, 0.5, 0.1148], ["Si", 0.8333, 0.8333, 0.1148], ["Si", 0.6667, 1.0, 0.1148], ["Si", 0.8333, 0.3333, 0.1148], ["Si", 0.0, 0.6667, 0.1148], ["Si", 0.0, 0.1667, 0.1148], ["C", 0.1667, 0.6667, 0.1292], ["C", 0.3333, 0.0, 0.1292], ["C", 0.1667, 0.1667, 0.1292], ["C", 0.3333, 0.5, 0.1292], ["C", 0.5, 0.8333, 0.1292], ["C", 0.5, 0.3333, 0.1292], ["C", 0.6667, 0.6667, 0.1292], ["C", 0.8333, 0.0, 0.1292], ["C", 0.6667, 0.1667, 0.1292], ["C", 0.8333, 0.5, 0.1292], ["C", 0.0, 0.8333, 0.1292], ["C", 0.0, 0.3333, 0.1292], ["Si", 0.1667, 0.6667, 0.1722], ["Si", 0.3333, 0.0, 0.1722], ["Si", 0.1667, 0.1667, 0.1722], ["Si", 0.3333, 0.5, 0.1722], ["Si", 0.5, 0.8333, 0.1722], ["Si", 0.5, 0.3333, 0.1722], ["Si", 0.6667, 0.6667, 0.1722], ["Si", 0.8333, 0.0, 0.1722], ["Si", 0.6667, 0.1667, 0.1722], ["Si", 0.8333, 0.5, 0.1722], ["Si", 0.0, 0.8333, 0.1722], ["Si", 0.0, 0.3333, 0.1722], ["C", 1.0, 0.5, 0.1864], ["C", 0.1667, 0.8333, 0.1864], ["C", 0.0, 0.0, 0.1864], ["C", 0.1667, 0.3333, 0.1864], ["C", 0.3333, 0.6667, 0.1864], ["C", 0.3333, 0.1667, 0.1864], ["C", 0.5, 0.5, 0.1864], ["C", 0.6667, 0.8333, 0.1864], ["C", 0.5, 1.0, 0.1864], ["C", 0.6667, 0.3333, 0.1864], ["C", 0.8333, 0.6667, 0.1864], ["C", 0.8333, 0.1667, 0.1864], ["Si", 1.0, 0.5, 0.2296], ["Si", 0.1667, 0.8333, 0.2296], ["Si", 0.0, 0.0, 0.2296], ["Si", 0.1667, 0.3333, 0.2296], ["Si", 0.3333, 0.6667, 0.2296], ["Si", 0.3333, 0.1667, 0.2296], ["Si", 0.5, 0.5, 0.2296], ["Si", 0.6667, 0.8333, 0.2296], ["Si", 0.5, 1.0, 0.2296], ["Si", 0.6667, 0.3333, 0.2296], ["Si", 0.8333, 0.6667, 0.2296], ["Si", 0.8333, 0.1667, 0.2296], ["C", 0.1667, 0.6667, 0.244], ["C", 0.3333, 0.0, 0.244], ["C", 0.1667, 0.1667, 0.244], ["C", 0.3333, 0.5, 0.244], ["C", 0.5, 0.8333, 0.244], ["C", 0.5, 0.3333, 0.244], ["C", 0.6667, 0.6667, 0.244], ["C", 0.8333, 0.0, 0.244], ["C", 0.6667, 0.1667, 0.244], ["C", 0.8333, 0.5, 0.244], ["C", 0.0, 0.8333, 0.244], ["C", 0.0, 0.3333, 0.244], ["H", 0.1667, 0.6667, 0.2684], ["H", 0.3333, 0.0, 0.2684], ["H", 0.1667, 0.1667, 0.2684], ["H", 0.3333, 0.5, 0.2684], ["H", 0.5, 0.8333, 0.2684], ["H", 0.5, 0.3333, 0.2684], ["H", 0.6667, 0.6667, 0.2684], ["H", 0.8333, 0.0, 0.2684], ["H", 0.6667, 0.1667, 0.2684], ["H", 0.8333, 0.5, 0.2684], ["H", 0.0, 0.8333, 0.2684], ["H", 0.0, 0.3333, 0.2684], ["Be", 0.2003, 0.1943, 0.8435], ["Be", 0.5791, 0.8273, 0.8436], ["Be", 0.1658, 0.023, 0.7508], ["Be", 0.378, 0.2462, 0.792], ["Be", 0.5163, 0.6849, 0.9453], ["O", 0.6775, 0.6172, 0.7206], ["O", 0.71, 0.4369, 0.7603], ["N", 0.1624, 0.3318, 0.8598], ["N", 0.0436, 0.6785, 0.9119], ["Be", 0.7058, 0.8942, 0.7906], ["O", 0.1194, 0.4727, 0.7131], ["O", 0.2764, 0.3214, 0.9163], ["O", 0.5529, 0.8191, 0.8093], ["Be", 0.3261, 0.8291, 0.6773], ["Be", 0.688, 0.5754, 0.9463], ["O", 0.146, 0.8447, 0.9628], ["O", 0.242, 0.2249, 0.8097], ["N", 0.5192, 0.2832, 0.9154], ["Be", 0.8361, 0.9304, 0.851], ["Be", 0.1252, 0.2038, 0.7843], ["O", 0.514, 0.1833, 0.7093], ["Be", 0.8562, 0.8674, 0.6763], ["Be", 0.3486, 0.3735, 0.6778], ["O", 0.8443, 0.9105, 0.7127], ["N", 0.5, 0.0158, 0.959], ["Be", 0.7702, 0.338, 0.7501], ["Be", 0.8111, 0.0744, 0.8951], ["Be", 0.1622, 0.3436, 0.7265], ["O", 0.1441, 0.4895, 0.9121], ["Be", 0.6077, 0.0472, 0.77], ["N", 0.3683, 0.2212, 0.756], ["Be", 0.292, 0.4899, 0.7804], ["Be", 0.7031, 0.3822, 0.9205], ["O", 0.1622, 0.8127, 0.6632], ["Be", 0.1856, 0.3909, 0.9312], ["O", 0.0293, 0.836, 0.8097], ["O", 0.1972, 0.3426, 0.7619], ["O", 0.9786, 0.4576, 0.6626], ["Be", 0.2899, 0.201, 0.7227], ["O", 0.8891, 0.7287, 0.7553], ["Be", 0.4234, 0.8265, 0.7961], ["Be", 0.9987, 0.7094, 0.9461], ["Be", 0.4991, 0.6855, 0.6769], ["Be", 0.3668, 0.3821, 0.7508], ["Be", 0.0252, 0.8495, 0.8469], ["O", 0.3711, 0.7034, 0.9614], ["Be", 0.1678, 0.0719, 0.68], ["O", 0.0104, 0.0013, 0.6615], ["Be", 0.1475, 0.1581, 0.9164], ["O", 0.9787, 0.4826, 0.9624], ["O", 0.5302, 0.7368, 0.7133], ["Be", 0.9966, 0.0649, 0.72], ["O", 0.9945, 0.2219, 0.8063], ["Be", 0.4951, 0.2226, 0.6776], ["Be", 0.8576, 0.6903, 0.8972], ["Be", 0.0344, 0.7296, 0.7474], ["N", 0.1788, 0.5075, 0.8034], ["Be", 0.9531, 0.3275, 0.7256], ["O", 0.6723, 0.8216, 0.9615], ["Be", 0.5641, 0.4387, 0.899], ["N", 0.5077, 0.53, 0.6664], ["Be", 0.4592, 0.185, 0.8861], ["Be", 0.5546, 0.6508, 0.7401], ["Be", 0.6456, 0.0094, 0.6727], ["O", 0.1864, 0.882, 0.7602], ["Be", 0.8343, 0.3202, 0.9506], ["O", 0.3134, 0.3575, 0.7132], ["Be", 0.2026, 0.6286, 0.8269], ["O", 0.028, 0.6364, 0.7806], ["N", 0.9786, 0.1273, 0.9087], ["Be", 0.801, 0.7943, 0.7394], ["Be", 0.005, 0.722, 0.6832], ["N", 0.844, 0.6975, 0.6677], ["O", 0.5496, 0.1529, 0.8624], ["O", 0.6743, 0.3228, 0.9629], ["Be", 0.6491, 0.4395, 0.7944], ["Be", 0.9952, 0.5032, 0.9244], ["O", 0.6742, 0.7591, 0.8571], ["Be", 0.3808, 0.8497, 0.9469], ["Be", 0.1973, 0.6627, 0.9023], ["O", 0.0518, 0.0439, 0.7712], ["O", 0.2064, 0.8907, 0.8659], ["Be", 0.8904, 0.6849, 0.7921], ["N", 0.0383, 0.0171, 0.8588], ["Be", 0.7584, 0.6649, 0.841], ["O", 0.6278, 0.181, 0.7548], ["O", 0.6501, 0.0198, 0.9075], ["O", 0.7924, 0.1647, 0.6615], ["N", 0.9918, 0.0008, 0.9615], ["Be", 0.046, 0.5003, 0.7826], ["N", 0.8441, 0.6834, 0.9616], ["Be", 0.6434, 0.1545, 0.7179], ["O", 0.1831, 0.364, 0.6619], ["N", 0.6746, 0.8575, 0.6648], ["Be", 0.5059, 0.2183, 0.7431], ["N", 0.1701, 0.6282, 0.863], ["O", 0.3609, 0.1914, 0.9629], ["O", 0.6289, 0.9995, 0.7099], ["O", 0.282, 0.7977, 0.8144], ["O", 0.8028, 0.3057, 0.7125], ["Be", 0.4118, 0.3357, 0.94], ["N", 0.4568, 0.5408, 0.7682], ["N", 0.1441, 0.055, 0.7154], ["N", 0.7988, 0.0694, 0.8575], ["Be", 0.8926, 0.2168, 0.7803], ["Be", 0.8507, 0.0892, 0.8213], ["N", 0.3135, 0.7992, 0.714], ["Be", 0.1466, 0.8003, 0.794], ["O", 0.9229, 0.3577, 0.7637], ["Be", 0.6857, 0.8839, 0.7033], ["O", 0.8428, 0.9332, 0.8136], ["Be", 0.9832, 0.9472, 0.7987], ["O", 0.4858, 0.9824, 0.6608], ["Be", 0.7609, 0.5761, 0.743], ["O", 0.6874, 0.7875, 0.7637], ["O", 0.8398, 0.3707, 0.9166], ["N", 0.3346, 0.1974, 0.6648], ["Be", 0.1875, 0.8634, 0.9044], ["Be", 0.1234, 0.3605, 0.8238], ["O", 0.5144, 0.7207, 0.9099], ["Be", 0.4771, 0.8465, 0.722], ["Be", 0.1037, 0.4355, 0.6781], ["Be", 0.6081, 0.6396, 0.7868], ["Be", 0.1216, 0.9737, 0.9477], ["Be", 0.3182, 0.3728, 0.8806], ["Be", 0.4933, 0.8514, 0.8993], ["Be", 0.3154, 0.8783, 0.7444], ["Be", 0.8424, 0.8391, 0.9476], ["Be", 0.5662, 0.6615, 0.8841], ["O", 0.3518, 0.6897, 0.662], ["N", 0.821, 0.1607, 0.9601], ["Be", 0.2999, 0.819, 0.8535], ["Be", 0.0228, 0.6572, 0.8731], ["N", 0.721, 0.6048, 0.8065], ["O", 0.4837, 0.4916, 0.8789], ["O", 0.457, 0.9069, 0.7645], ["Be", 0.1508, 0.4711, 0.8754], ["Be", 0.806, 0.318, 0.6761], ["Be", 0.6739, 0.5984, 0.6843], ["Be", 0.4829, 0.2144, 0.8398], ["N", 0.5156, 0.5133, 0.9571], ["Be", 0.1955, 0.0305, 0.875], ["O", 0.0262, 0.666, 0.7145], ["Be", 0.0126, 0.165, 0.8715], ["Be", 0.5018, 0.1814, 0.9482], ["O", 0.1393, 0.323, 0.9624], ["O", 0.483, 0.8742, 0.8629], ["O", 0.6581, 0.319, 0.6618], ["O", 0.5238, 0.2948, 0.81], ["Be", 0.6236, 0.0552, 0.8689], ["Be", 0.6595, 0.0532, 0.9434], ["Be", 0.9865, 0.9695, 0.8987], ["N", 0.8989, 0.6926, 0.8612], ["N", 0.1621, 0.0103, 0.9123], ["Be", 0.9516, 0.1274, 0.9465], ["O", 0.3299, 0.8245, 0.9129], ["O", 0.7473, 0.0687, 0.7859], ["O", 0.8562, 0.8263, 0.9113], ["Be", 0.1623, 0.6445, 0.7141], ["O", 0.9994, 0.2114, 0.7217], ["O", 0.3397, 0.1909, 0.8625], ["O", 0.7172, 0.5414, 0.912]]}, "structure_after_r2scan": {"lattice_angstrom": [[9.228, 5.328, 0.0], [-9.228, 5.328, 0.0], [0.0, 0.0, 43.86]], "sites_fractional": [["Si", 0.9944, 0.491, 0.6249], ["Si", 0.1628, 0.8281, 0.6251], ["Si", 0.0018, 0.0014, 0.6238], ["Si", 0.1677, 0.336, 0.6241], ["Si", 0.3358, 0.6675, 0.6241], ["Si", 0.3323, 0.1717, 0.6259], ["Si", 0.5036, 0.506, 0.6267], ["Si", 0.6678, 0.8358, 0.6257], ["Si", 0.4937, 0.9953, 0.6233], ["Si", 0.6623, 0.3305, 0.624], ["Si", 0.8341, 0.6707, 0.6276], ["Si", 0.8256, 0.1628, 0.6241], ["C", 0.1637, 0.6613, 0.6114], ["C", 0.3283, 0.9991, 0.6114], ["C", 0.1662, 0.1688, 0.6105], ["C", 0.335, 0.5011, 0.6104], ["C", 0.5004, 0.833, 0.6094], ["C", 0.4998, 0.3363, 0.6109], ["C", 0.669, 0.6695, 0.6113], ["C", 0.8339, 0.0009, 0.6107], ["C", 0.6613, 0.1642, 0.6094], ["C", 0.832, 0.5003, 0.6122], ["C", 0.9999, 0.8325, 0.6107], ["C", 0.9967, 0.3285, 0.6104], ["Si", 0.1659, 0.6653, 0.5677], ["Si", 0.3321, 0.9999, 0.5678], ["Si", 0.1667, 0.1671, 0.5674], ["Si", 0.3343, 0.5004, 0.5675], ["Si", 0.5005, 0.8329, 0.5671], ["Si", 0.4999, 0.3341, 0.5678], ["Si", 0.6671, 0.667, 0.5681], ["Si", 0.8332, 0.0, 0.5675], ["Si", 0.6654, 0.1659, 0.5669], ["Si", 0.833, 0.5006, 0.5681], ["Si", 0.9997, 0.8326, 0.5676], ["Si", 0.9994, 0.332, 0.5673], ["C", 0.1667, 0.5, 0.5532], ["C", 0.3333, 0.8333, 0.5532], ["C", 0.1667, 1.0, 0.5532], ["C", 0.3333, 0.3333, 0.5532], ["C", 0.5, 0.6667, 0.5532], ["C", 0.5, 0.1667, 0.5532], ["C", 0.6667, 0.5, 0.5532], ["C", 0.8333, 0.8333, 0.5532], ["C", 0.6667, 1.0, 0.5532], ["C", 0.8333, 0.3333, 0.5532], ["C", 0.0, 0.6667, 0.5532], ["C", 0.0, 0.1667, 0.5532], ["Si", 0.1667, 0.5, 0.51], ["Si", 0.3333, 0.8333, 0.51], ["Si", 0.1667, 1.0, 0.51], ["Si", 0.3333, 0.3333, 0.51], ["Si", 0.5, 0.6667, 0.51], ["Si", 0.5, 0.1667, 0.51], ["Si", 0.6667, 0.5, 0.51], ["Si", 0.8333, 0.8333, 0.51], ["Si", 0.6667, 1.0, 0.51], ["Si", 0.8333, 0.3333, 0.51], ["Si", 0.0, 0.6667, 0.51], ["Si", 0.0, 0.1667, 0.51], ["C", 0.1667, 0.6667, 0.4956], ["C", 0.3333, 0.0, 0.4956], ["C", 0.1667, 0.1667, 0.4956], ["C", 0.3333, 0.5, 0.4956], ["C", 0.5, 0.8333, 0.4956], ["C", 0.5, 0.3333, 0.4956], ["C", 0.6667, 0.6667, 0.4956], ["C", 0.8333, 0.0, 0.4956], ["C", 0.6667, 0.1667, 0.4956], ["C", 0.8333, 0.5, 0.4956], ["C", 0.0, 0.8333, 0.4956], ["C", 0.0, 0.3333, 0.4956], ["Si", 0.1667, 0.6667, 0.4526], ["Si", 0.3333, 0.0, 0.4526], ["Si", 0.1667, 0.1667, 0.4526], ["Si", 0.3333, 0.5, 0.4526], ["Si", 0.5, 0.8333, 0.4526], ["Si", 0.5, 0.3333, 0.4526], ["Si", 0.6667, 0.6667, 0.4526], ["Si", 0.8333, 0.0, 0.4526], ["Si", 0.6667, 0.1667, 0.4526], ["Si", 0.8333, 0.5, 0.4526], ["Si", 0.0, 0.8333, 0.4526], ["Si", 0.0, 0.3333, 0.4526], ["C", 1.0, 0.5, 0.4384], ["C", 0.1667, 0.8333, 0.4384], ["C", 0.0, 0.0, 0.4384], ["C", 0.1667, 0.3333, 0.4384], ["C", 0.3333, 0.6667, 0.4384], ["C", 0.3333, 0.1667, 0.4384], ["C", 0.5, 0.5, 0.4384], ["C", 0.6667, 0.8333, 0.4384], ["C", 0.5, 1.0, 0.4384], ["C", 0.6667, 0.3333, 0.4384], ["C", 0.8333, 0.6667, 0.4384], ["C", 0.8333, 0.1667, 0.4384], ["Si", 1.0, 0.5, 0.3952], ["Si", 0.1667, 0.8333, 0.3952], ["Si", 0.0, 0.0, 0.3952], ["Si", 0.1667, 0.3333, 0.3952], ["Si", 0.3333, 0.6667, 0.3952], ["Si", 0.3333, 0.1667, 0.3952], ["Si", 0.5, 0.5, 0.3952], ["Si", 0.6667, 0.8333, 0.3952], ["Si", 0.5, 1.0, 0.3952], ["Si", 0.6667, 0.3333, 0.3952], ["Si", 0.8333, 0.6667, 0.3952], ["Si", 0.8333, 0.1667, 0.3952], ["C", 0.1667, 0.6667, 0.3808], ["C", 0.3333, 0.0, 0.3808], ["C", 0.1667, 0.1667, 0.3808], ["C", 0.3333, 0.5, 0.3808], ["C", 0.5, 0.8333, 0.3808], ["C", 0.5, 0.3333, 0.3808], ["C", 0.6667, 0.6667, 0.3808], ["C", 0.8333, 0.0, 0.3808], ["C", 0.6667, 0.1667, 0.3808], ["C", 0.8333, 0.5, 0.3808], ["C", 0.0, 0.8333, 0.3808], ["C", 0.0, 0.3333, 0.3808], ["H", 0.1667, 0.6667, 0.3564], ["H", 0.3333, 0.0, 0.3564], ["H", 0.1667, 0.1667, 0.3564], ["H", 0.3333, 0.5, 0.3564], ["H", 0.5, 0.8333, 0.3564], ["H", 0.5, 0.3333, 0.3564], ["H", 0.6667, 0.6667, 0.3564], ["H", 0.8333, 0.0, 0.3564], ["H", 0.6667, 0.1667, 0.3564], ["H", 0.8333, 0.5, 0.3564], ["H", 0.0, 0.8333, 0.3564], ["H", 0.0, 0.3333, 0.3564], ["Si", 0.9986, 0.4962, 0.9999], ["Si", 0.1628, 0.8339, 0.0012], ["Si", 0.9993, 0.9996, 0.0003], ["Si", 0.1641, 0.3336, 0.9997], ["Si", 0.3404, 0.6708, 0.9993], ["Si", 0.3371, 0.1708, 0.0009], ["Si", 0.5031, 0.5006, 0.9974], ["Si", 0.6692, 0.8307, 0.9996], ["Si", 0.5012, 0.0024, 0.9989], ["Si", 0.67, 0.3329, 0.001], ["Si", 0.8353, 0.6679, 0.0007], ["Si", 0.8294, 0.1606, 0.9996], ["C", 0.1684, 0.6665, 0.0124], ["C", 0.3327, 0.0002, 0.0137], ["C", 0.1684, 0.1685, 0.0139], ["C", 0.3349, 0.5008, 0.0126], ["C", 0.5039, 0.8365, 0.0139], ["C", 0.5037, 0.336, 0.0141], ["C", 0.6663, 0.6649, 0.0144], ["C", 0.8326, 0.9978, 0.0145], ["C", 0.6662, 0.1658, 0.0148], ["C", 0.8351, 0.5002, 0.0146], ["C", 0.0001, 0.8342, 0.0157], ["C", 0.9974, 0.3306, 0.0143], ["Si", 0.1669, 0.6662, 0.0569], ["Si", 0.3332, 0.0, 0.0572], ["Si", 0.1669, 0.1669, 0.0572], ["Si", 0.3341, 0.5003, 0.0566], ["Si", 0.5013, 0.8343, 0.0571], ["Si", 0.501, 0.3345, 0.0573], ["Si", 0.6661, 0.666, 0.0572], ["Si", 0.8328, 0.9993, 0.0573], ["Si", 0.6665, 0.1661, 0.0574], ["Si", 0.8333, 0.4997, 0.0575], ["Si", 0.9997, 0.8336, 0.0579], ["Si", 0.999, 0.3325, 0.0572], ["C", 0.1667, 0.5, 0.0716], ["C", 0.3333, 0.8333, 0.0716], ["C", 0.1667, 1.0, 0.0716], ["C", 0.3333, 0.3333, 0.0716], ["C", 0.5, 0.6667, 0.0716], ["C", 0.5, 0.1667, 0.0716], ["C", 0.6667, 0.5, 0.0716], ["C", 0.8333, 0.8333, 0.0716], ["C", 0.6667, 1.0, 0.0716], ["C", 0.8333, 0.3333, 0.0716], ["C", 0.0, 0.6667, 0.0716], ["C", 0.0, 0.1667, 0.0716], ["Si", 0.1667, 0.5, 0.1148], ["Si", 0.3333, 0.8333, 0.1148], ["Si", 0.1667, 1.0, 0.1148], ["Si", 0.3333, 0.3333, 0.1148], ["Si", 0.5, 0.6667, 0.1148], ["Si", 0.5, 0.1667, 0.1148], ["Si", 0.6667, 0.5, 0.1148], ["Si", 0.8333, 0.8333, 0.1148], ["Si", 0.6667, 1.0, 0.1148], ["Si", 0.8333, 0.3333, 0.1148], ["Si", 0.0, 0.6667, 0.1148], ["Si", 0.0, 0.1667, 0.1148], ["C", 0.1667, 0.6667, 0.1292], ["C", 0.3333, 0.0, 0.1292], ["C", 0.1667, 0.1667, 0.1292], ["C", 0.3333, 0.5, 0.1292], ["C", 0.5, 0.8333, 0.1292], ["C", 0.5, 0.3333, 0.1292], ["C", 0.6667, 0.6667, 0.1292], ["C", 0.8333, 0.0, 0.1292], ["C", 0.6667, 0.1667, 0.1292], ["C", 0.8333, 0.5, 0.1292], ["C", 0.0, 0.8333, 0.1292], ["C", 0.0, 0.3333, 0.1292], ["Si", 0.1667, 0.6667, 0.1722], ["Si", 0.3333, 0.0, 0.1722], ["Si", 0.1667, 0.1667, 0.1722], ["Si", 0.3333, 0.5, 0.1722], ["Si", 0.5, 0.8333, 0.1722], ["Si", 0.5, 0.3333, 0.1722], ["Si", 0.6667, 0.6667, 0.1722], ["Si", 0.8333, 0.0, 0.1722], ["Si", 0.6667, 0.1667, 0.1722], ["Si", 0.8333, 0.5, 0.1722], ["Si", 0.0, 0.8333, 0.1722], ["Si", 0.0, 0.3333, 0.1722], ["C", 1.0, 0.5, 0.1864], ["C", 0.1667, 0.8333, 0.1864], ["C", 0.0, 0.0, 0.1864], ["C", 0.1667, 0.3333, 0.1864], ["C", 0.3333, 0.6667, 0.1864], ["C", 0.3333, 0.1667, 0.1864], ["C", 0.5, 0.5, 0.1864], ["C", 0.6667, 0.8333, 0.1864], ["C", 0.5, 1.0, 0.1864], ["C", 0.6667, 0.3333, 0.1864], ["C", 0.8333, 0.6667, 0.1864], ["C", 0.8333, 0.1667, 0.1864], ["Si", 1.0, 0.5, 0.2296], ["Si", 0.1667, 0.8333, 0.2296], ["Si", 0.0, 0.0, 0.2296], ["Si", 0.1667, 0.3333, 0.2296], ["Si", 0.3333, 0.6667, 0.2296], ["Si", 0.3333, 0.1667, 0.2296], ["Si", 0.5, 0.5, 0.2296], ["Si", 0.6667, 0.8333, 0.2296], ["Si", 0.5, 1.0, 0.2296], ["Si", 0.6667, 0.3333, 0.2296], ["Si", 0.8333, 0.6667, 0.2296], ["Si", 0.8333, 0.1667, 0.2296], ["C", 0.1667, 0.6667, 0.244], ["C", 0.3333, 0.0, 0.244], ["C", 0.1667, 0.1667, 0.244], ["C", 0.3333, 0.5, 0.244], ["C", 0.5, 0.8333, 0.244], ["C", 0.5, 0.3333, 0.244], ["C", 0.6667, 0.6667, 0.244], ["C", 0.8333, 0.0, 0.244], ["C", 0.6667, 0.1667, 0.244], ["C", 0.8333, 0.5, 0.244], ["C", 0.0, 0.8333, 0.244], ["C", 0.0, 0.3333, 0.244], ["H", 0.1667, 0.6667, 0.2684], ["H", 0.3333, 0.0, 0.2684], ["H", 0.1667, 0.1667, 0.2684], ["H", 0.3333, 0.5, 0.2684], ["H", 0.5, 0.8333, 0.2684], ["H", 0.5, 0.3333, 0.2684], ["H", 0.6667, 0.6667, 0.2684], ["H", 0.8333, 0.0, 0.2684], ["H", 0.6667, 0.1667, 0.2684], ["H", 0.8333, 0.5, 0.2684], ["H", 0.0, 0.8333, 0.2684], ["H", 0.0, 0.3333, 0.2684], ["Be", 0.1937, 0.1774, 0.8435], ["Be", 0.5731, 0.8078, 0.8434], ["Be", 0.1645, 0.0098, 0.7508], ["Be", 0.3721, 0.2283, 0.792], ["Be", 0.5153, 0.6757, 0.9454], ["O", 0.6741, 0.6013, 0.7204], ["O", 0.7055, 0.4208, 0.7602], ["N", 0.1579, 0.3144, 0.8596], ["N", 0.0421, 0.6648, 0.9119], ["Be", 0.7014, 0.8766, 0.7906], ["O", 0.1142, 0.4579, 0.7134], ["O", 0.2711, 0.3054, 0.9164], ["O", 0.5479, 0.7999, 0.8092], ["Be", 0.3228, 0.8186, 0.6774], ["Be", 0.6857, 0.5648, 0.9465], ["O", 0.1427, 0.832, 0.9629], ["O", 0.2364, 0.2069, 0.8097], ["N", 0.5162, 0.2692, 0.9154], ["Be", 0.8318, 0.9132, 0.8508], ["Be", 0.1209, 0.1861, 0.7842], ["O", 0.5117, 0.1725, 0.7092], ["Be", 0.8553, 0.8581, 0.6764], ["Be", 0.3472, 0.3634, 0.6779], ["O", 0.8402, 0.8957, 0.713], ["N", 0.4974, 0.0082, 0.9588], ["Be", 0.7662, 0.3222, 0.7505], ["Be", 0.8058, 0.0598, 0.8947], ["Be", 0.1582, 0.3264, 0.7267], ["O", 0.1431, 0.4772, 0.9119], ["Be", 0.6036, 0.031, 0.7699], ["N", 0.3613, 0.2015, 0.7559], ["Be", 0.2881, 0.472, 0.7804], ["Be", 0.6998, 0.3686, 0.9215], ["O", 0.1602, 0.8067, 0.6632], ["Be", 0.1904, 0.3849, 0.9314], ["O", 0.0254, 0.8194, 0.8098], ["O", 0.1933, 0.3252, 0.7619], ["O", 0.9772, 0.4512, 0.6627], ["Be", 0.2874, 0.1844, 0.7221], ["O", 0.8848, 0.7124, 0.7554], ["Be", 0.4193, 0.8099, 0.7962], ["Be", 0.9956, 0.6883, 0.9471], ["Be", 0.4958, 0.6758, 0.6767], ["Be", 0.3619, 0.3646, 0.7508], ["Be", 0.0225, 0.8329, 0.8469], ["O", 0.3705, 0.6967, 0.9616], ["Be", 0.1646, 0.0614, 0.6799], ["O", 0.007, 0.9946, 0.6616], ["Be", 0.1403, 0.1414, 0.9183], ["O", 0.9778, 0.482, 0.9622], ["O", 0.5275, 0.7234, 0.7134], ["Be", 0.9931, 0.0487, 0.7206], ["O", 0.9896, 0.2045, 0.8061], ["Be", 0.4931, 0.2127, 0.6775], ["Be", 0.8543, 0.6748, 0.8975], ["Be", 0.031, 0.716, 0.7474], ["N", 0.1755, 0.4909, 0.8033], ["Be", 0.9493, 0.3125, 0.7257], ["O", 0.6716, 0.815, 0.9614], ["Be", 0.5617, 0.4243, 0.8991], ["N", 0.5053, 0.5214, 0.6664], ["Be", 0.4551, 0.1699, 0.8863], ["Be", 0.5507, 0.6344, 0.74], ["Be", 0.6441, 0.9998, 0.6727], ["O", 0.1825, 0.8669, 0.7604], ["Be", 0.8323, 0.3117, 0.9507], ["O", 0.3094, 0.3418, 0.7134], ["Be", 0.199, 0.6128, 0.8266], ["O", 0.025, 0.6197, 0.7806], ["N", 0.9715, 0.1104, 0.9084], ["Be", 0.7966, 0.7779, 0.7394], ["Be", 0.0035, 0.7136, 0.6831], ["N", 0.842, 0.69, 0.6677], ["O", 0.5427, 0.1351, 0.8624], ["O", 0.6758, 0.3183, 0.9627], ["Be", 0.6433, 0.4224, 0.7943], ["Be", 0.9935, 0.4907, 0.9238], ["O", 0.6701, 0.7431, 0.8573], ["Be", 0.379, 0.8404, 0.9468], ["Be", 0.1955, 0.6492, 0.9022], ["O", 0.0466, 0.0267, 0.771], ["O", 0.1996, 0.8741, 0.8657], ["Be", 0.8859, 0.667, 0.7921], ["N", 0.0337, 0.0003, 0.8587], ["Be", 0.755, 0.6463, 0.841], ["O", 0.6237, 0.165, 0.7547], ["O", 0.6456, 0.0062, 0.9074], ["O", 0.7907, 0.1572, 0.6615], ["N", 0.9917, 0.9932, 0.9611], ["Be", 0.0426, 0.4837, 0.7824], ["N", 0.8425, 0.6744, 0.9617], ["Be", 0.6398, 0.1415, 0.7178], ["O", 0.1801, 0.356, 0.662], ["N", 0.6721, 0.8492, 0.6649], ["Be", 0.5013, 0.2019, 0.7432], ["N", 0.1688, 0.6137, 0.8629], ["O", 0.3599, 0.1843, 0.9631], ["O", 0.6259, 0.9867, 0.7102], ["O", 0.2781, 0.7824, 0.8144], ["O", 0.7998, 0.2931, 0.7126], ["Be", 0.4082, 0.3259, 0.9403], ["N", 0.453, 0.5226, 0.7681], ["N", 0.1405, 0.0389, 0.7152], ["N", 0.7939, 0.0536, 0.8572], ["Be", 0.8888, 0.1987, 0.78], ["Be", 0.8455, 0.072, 0.821], ["N", 0.3101, 0.7865, 0.7141], ["Be", 0.1426, 0.7841, 0.7939], ["O", 0.9182, 0.3406, 0.7639], ["Be", 0.6827, 0.8712, 0.7035], ["O", 0.8381, 0.9163, 0.8135], ["Be", 0.9778, 0.9289, 0.7984], ["O", 0.4862, 0.9775, 0.661], ["Be", 0.758, 0.5598, 0.7426], ["O", 0.683, 0.7705, 0.7636], ["O", 0.8375, 0.3579, 0.9166], ["N", 0.3326, 0.1895, 0.665], ["Be", 0.1831, 0.8489, 0.9044], ["Be", 0.1196, 0.3431, 0.8235], ["O", 0.5109, 0.7064, 0.9098], ["Be", 0.4731, 0.8314, 0.7218], ["Be", 0.0986, 0.4241, 0.6782], ["Be", 0.6032, 0.6222, 0.787], ["Be", 0.1162, 0.957, 0.9475], ["Be", 0.3144, 0.3524, 0.8806], ["Be", 0.4893, 0.8368, 0.899], ["Be", 0.3114, 0.8644, 0.7447], ["Be", 0.8414, 0.8268, 0.9474], ["Be", 0.5615, 0.6451, 0.884], ["O", 0.3508, 0.6838, 0.6619], ["N", 0.819, 0.1524, 0.9599], ["Be", 0.2946, 0.8036, 0.8534], ["Be", 0.021, 0.6429, 0.8732], ["N", 0.7171, 0.5873, 0.8065], ["O", 0.4794, 0.4752, 0.879], ["O", 0.453, 0.8911, 0.7647], ["Be", 0.1493, 0.456, 0.8752], ["Be", 0.8026, 0.3089, 0.6762], ["Be", 0.6716, 0.5874, 0.684], ["Be", 0.4769, 0.1982, 0.8399], ["N", 0.5133, 0.5051, 0.957], ["Be", 0.1902, 0.0151, 0.875], ["O", 0.0232, 0.6541, 0.7143], ["Be", 0.0065, 0.1485, 0.8714], ["Be", 0.495, 0.1681, 0.948], ["O", 0.1491, 0.3286, 0.963], ["O", 0.4791, 0.8581, 0.8625], ["O", 0.6571, 0.3138, 0.662], ["O", 0.518, 0.2773, 0.8098], ["Be", 0.6191, 0.039, 0.8684], ["Be", 0.6563, 0.0437, 0.9432], ["Be", 0.9818, 0.9541, 0.8983], ["N", 0.8955, 0.6757, 0.8613], ["N", 0.1592, 0.9959, 0.9124], ["Be", 0.9377, 0.1064, 0.9454], ["O", 0.3275, 0.8122, 0.9127], ["O", 0.7426, 0.0514, 0.7856], ["O", 0.8545, 0.8117, 0.9113], ["Be", 0.1581, 0.631, 0.714], ["O", 0.9944, 0.195, 0.7223], ["O", 0.3338, 0.1753, 0.8628], ["O", 0.714, 0.5277, 0.9126]]}, "definitions": "The barrier for holes is the channel's valence edge less the insulator's, and that for electrons is the insulator's conduction edge less the channel's. By our own rule, the glass's valence edge passes over one filled level for every 20 anions, which in oxides usually puts it 0.2 to 0.7 eV under the highest, and with nitrogen can put it further. Its conduction edge passes over up to as many empty levels that are spread over fewer than ten atoms.", "run_times": ["r²SCAN and HSE06 on the channel's crystal (8 atoms): 8 s on 16 vCPUs (Intel Xeon).", "melt, quench and vibrations of the glass with PET-MAD, 6 runs (161 atoms): 1,662 to 3,516 s each on 4 vCPUs (AMD EPYC, Intel Xeon).", "r²SCAN relaxation of the glass in the DFT code, 6 runs (161 atoms): 75 to 212 s each on 16 vCPUs (AMD EPYC).", "levels of the glass in the DFT code, once with HSE06 and twice with dielectric-dependent PBE0, 6 runs (161 atoms): 147 to 275 s each on 16 vCPUs (AMD EPYC).", "melt and quench of the insulator on the channel with PET-MAD, 10 runs (330 atoms): 1,388 to 2,759 s each on 16 vCPUs (AMD EPYC).", "r²SCAN relaxation of the stack in the DFT code, 10 runs (426 atoms): 173 to 332 s each on 16 vCPUs (Intel Xeon)."]}